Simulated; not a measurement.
{"formula": "BiSb3O9", "space_group": "P2_1/m", "property": "band gap", "method": {"name": "HSE06, without phonons or spin–orbit coupling, but for the values that name the coupling", "program": "dft", "known_error": "In our tests on 31 oxides and halides of Zn, Cd, Ga, In, Ge, Sn or Sb, HSE06's gap was nearly always narrower than the measured one, by 0.55 eV on average."}, "notes": ["HSE06's band edges were sought on its k-mesh, at points where the ground state's bands lie at or near their edges, and where its own levels pointed to a narrower gap. So a place that symmetry doesn't fix is usually taken from those bands, and is only rough.", "The change that spin–orbit coupling makes to the gap is from HSE06 made self-consistent with it.", "Coordinates of k are in the reciprocal axes of the conventional cell."], "structure": {"cell": {"a": 5.456, "b": 7.516, "c": 8.077, "beta": 93.85}, "sites": [["Bi", "2e", 0.0461, 0.25, 0.4316], ["Sb", "2a", 0, 0, 0], ["Sb", "4f", 0.4704, 0.0052, 0.6993], ["O", "2e", 0.1052, 0.25, 0.9909], ["O", "2e", 0.3519, 0.25, 0.6628], ["O", "2e", 0.4204, 0.25, 0.3072], ["O", "4f", 0.1514, 0.5555, 0.7826], ["O", "4f", 0.272, 0.5352, 0.4717], ["O", "4f", 0.3161, 0.5615, 0.1155]], "relaxed_in": "r²SCAN", "starting_structure": "a calculated one from the Alexandria database"}, "values": {"band_gap_eV": 3.68, "gap_type": "indirect", "valence_top_at": "zone-boundary point k = (0, 0, 0.5)", "conduction_bottom_at": "near k = (0.1, 0.01, 0.17)", "least_direct_gap_eV": 3.76, "least_direct_gap_at": "near k = (0.14, 0, 0.19)", "band_gap_with_spin_orbit_eV": 3.62, "least_direct_gap_with_spin_orbit_eV": 3.66}, "ground_state": {"method": "r²SCAN", "program": "dft", "energy_above_hull_meV_per_atom": 2, "band_gap_eV": 2.72, "band_gap_with_spin_orbit_eV": 2.67, "magnetic_order": "none"}, "notes_on_the_results": {"notes": ["At their nearest, the two edges' k-points lie 0.27 Å⁻¹ apart."]}, "run_times": {"this_property": ["HSE06 single point with band energies, 2 runs (26 atoms): 30 s (12 k-points, bands at 3 k-points) and 57 s (36 k-points, bands at 8 k-points) on 16 vCPUs (AMD EPYC).", "HSE06+SOC single point with band energies (26 atoms, 12 k-points, bands at 3 k-points): 2.9 min on 32 vCPUs (AMD EPYC).", "Together these used 1.9 vCPU-hours."]}}